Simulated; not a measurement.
{"defect": "interstitial O", "stack": "monoclinic HfO₂(010) between TiN(001) electrodes with 7.5 more O per nm²", "series": ["Interstitial O, in a stack of monoclinic HfO₂(010) between TiN(001) electrodes with 7.5 more O per nm², by its depth", "Interstitial O inside the electrode, for monoclinic HfO₂ between electrodes, by the electrode"], "model": "The clean cell has 304 atoms and an area of 107 Å², with sides of 10.6 and 10.7 Å. It repeats the electrode and the oxide with no vacuum, so it's a shorted capacitor with two interfaces, whose outer planes of metal are 21.9 Å apart. The electrode is 5 atomic planes of rock-salt TiN(001). It's strained by +2.5% and −3.0% in the plane, to fit the oxide, which has r²SCAN's lattice. The oxide has 8 O atoms beyond its formula for each interface. From interface 1 to 2, its planes of 8 cations have 16, 16, 16, 16, 16, 16, 16 and 16 O atoms before, between and after them. The learned potential PET-MAD annealed its faces from 2200 K, with springs that kept the electrode whole and the layers from mixing. r²SCAN took the lowest of 3 such stacks, tried 14 local disturbances on it (none of the last round lowered it by over 0.06 eV), and relaxed its atoms and period. It is one model, and a real interface has many structures.", "method": "Plane-wave PAW DFT, with waves that fade out about a cutoff of 510 eV and end at 561, a shifted 2×2×1 k-mesh and 0.2 eV of Gaussian smearing, extrapolated to none. The meta-GGA r²SCAN relaxed all the atoms. The screened hybrid HSE06, the meta-GGA LAK and the GGA PBEsol are single points on its structures. Each functional's last run had a search for lower electronic states, and a free spin unless a note says otherwise. A hybrid gives the oxide the widest gap of these, and is the least suited to the metal. The learned potential PET-MAD tried it in 14 voids of this region, and relaxed 30 more starts around the best. r²SCAN relaxed 5 of the resulting forms. Before r²SCAN's lowest form was chosen, another learned potential relaxed 64 distortions of the best so far, and r²SCAN relaxed 3 of the new forms that it gave. The lattice is the clean stack's. Every formation energy includes r²SCAN's step to a 4×4×1 mesh, which is +0.06 eV. The oxide's band edges are its bulk's in the same functional, lined up by the potential at its inner atoms. The cell is neutral, so any charge on the defect comes from the electrodes, whose Fermi level sets it. Every value is for this cell's 9.4 × 10¹³ defects per cm², with no correction to a lone defect. Inside the oxide that density favours smaller charges, lowers a positive defect's levels and raises a negative one's. No value has vibrations or temperature.", "known_errors": "Against 10 measured barriers for electrons, in stacks with stoichiometric interfaces, HSE06 was 1.34 eV off on average (42% of their size), mostly too low. That failed our check, as it did no better between like cases than predicting no change. Against 8 measured barriers for electrons, in stacks with oxidised interfaces, HSE06 was 0.80 eV off on average (25% of their size), mostly too low. That failed our check, as it did no better between like cases than predicting no change. A defect's shift of the barrier had the measured sign in 9 of 9 cases in HSE06, as a median over sites, though 7 of those medians were under 0.1 eV. No formation energy or size of a shift was checked. Where this model's barriers differ from a real gate's, a defect inside the oxide can take another charge there, and its energy differs by about its charge times that. In r²SCAN, doubling the cell's area (at one k-point) lowered the formation energies of charged defects inside the oxide by 0.07 to 0.21 eV in HfO₂ (four cases, averaging 3.5% of their mean size) and by 0.4 to 0.5 eV in SiO₂ (three, 23%). It moved two in amorphous Al₂O₃ by −0.1 and +0.7 eV, the second of which had rebuilt the small cell's glass, and two at an interface by up to 0.06 eV. A harder search, from other random starts, agreed within 0.02 eV in 22 of 23 sampled cases, and lowered one O vacancy in a glass by 1.4 eV (23%). Both used only PET-MAD. Further starts from another learned potential lowered 5 of 50 cases by over 0.1 eV, by a median of 0.4 eV (19%) and up to 4.8, and the method says whether this case had those. No search annealed, so a lower form can still be missed, above all in a glass.", "notes": ["In r²SCAN the bonding also changed over 5 Å from the defect (Ti111–O126), which is particular to this model, and the bands' shifts include that dipole."], "conventions": "A formation energy exchanges atoms with O₂ molecules. Edges and peaks count from the Fermi level, and the near atoms' places from the defect, with z rising through the oxide from interface 1 to 2. The barrier runs from the Fermi level to the oxide's conduction edge. The bands' shift fades towards a far electrode because the two are shorted. The barrier's shift follows that of the bands back to the nearer interface, and a positive one raises the electrode's effective work function.", "formation_energy_eV": {"HSE06": -0.57, "LAK": -0.58, "r²SCAN": -0.7, "PBEsol": -0.85}, "electron_barrier_of_the_clean_interface_eV": {"HSE06": 2.23, "LAK": 2.04, "r²SCAN": 1.93, "PBEsol": 1.67}, "shift_of_that_barrier_eV": {"HSE06": 0.02, "LAK": 0.02, "r²SCAN": 0.02, "PBEsol": 0.02}, "agreement_of_the_functionals": {"formation_energy": "the same sign in all, with a spread of 0.28 eV, or 41% of its mean size", "shift_of_the_barrier": "within 0.02 eV of zero in all, with a spread of 0.00 eV"}, "relaxed_structure": {"r²SCAN": {"bonds_angstrom": {"O305": {"Ti72": 2.09, "Ti96": 2.15, "Ti93": 2.2, "Ti94": 2.21, "Ti84": 2.23}}, "new_bonds_between_host_atoms_angstrom": {"N90–N99": 1.35, "N90–Ti103": 2.1, "Ti111–O126": 2.2}, "broken_bonds_angstrom": {"Ti72–N90": 4.55, "N79–Ti111": 2.98, "N90–Ti93": 4.37, "N90–Ti94": 3.16, "N90–Ti96": 3.64, "N99–Ti120": 2.92}, "largest_move_of_a_host_atom_angstrom": {"within 5 Å": 2.59, "beyond": 0.41}, "near_atoms_angstrom": {"O305": [0.0, 0.0, 0.0], "Ti72": [0.01, -0.02, -2.09], "Ti96": [2.09, -0.49, 0.16], "Ti93": [0.36, 2.16, 0.18], "Ti94": [-2.16, 0.44, 0.12], "Ti84": [-0.34, -2.19, 0.24], "N90": [-0.78, -1.59, 2.11], "Ti120": [0.02, 0.12, 2.79], "N89": [2.35, 1.65, 0.06], "N61": [-2.05, 0.38, -2.03], "N60": [0.31, 2.08, -2.03], "N69": [2.05, -0.45, -2.05], "N73": [-2.38, -1.72, -0.01], "N51": [-0.31, -2.13, -2.03], "N117": [2.0, -0.69, 2.08], "N108": [0.29, 2.09, 2.18], "N81": [-1.74, 2.5, 0.1]}}}, "other_minima_without_the_electronic_search": {"r²SCAN": [{"eV_higher": 0.62, "bonded_to": "five Ti"}, {"eV_higher": 1.36, "bonded_to": "six Ti"}, {"eV_higher": 1.44, "bonded_to": "five Ti"}, {"eV_higher": 1.54, "bonded_to": "four Ti"}, {"eV_higher": 1.6, "bonded_to": "four Ti"}, {"eV_higher": 1.7, "bonded_to": "four Ti"}]}, "electrons": {"HSE06": {"oxide_edges_nearest_the_defect_in_the_clean_stack_eV": {"valence": -3.45, "conduction": 2.23}, "bader_charges": {"O305": -1.44, "Ti72": 1.91, "Ti96": 2.01, "Ti93": 2.04, "Ti94": 2.03, "Ti84": 1.99}, "their_changes_from_the_clean_stack": {"Ti72": 0.08, "Ti96": 0.03, "Ti93": 0.03, "Ti94": 0.02, "Ti84": -0.02}, "spin_on_the_near_atoms_muB": 0.0, "shift_of_the_oxide's_bands_eV_by_distance_from_that_interface": {"4 Å": 0.02, "8 Å": 0.02, "11 Å": 0.02, "14 Å": 0.01, "17 Å": 0.02}}, "LAK": {"oxide_edges_nearest_the_defect_in_the_clean_stack_eV": {"valence": -2.76, "conduction": 2.04}, "bader_charges": {"O305": -1.43, "Ti72": 1.93, "Ti96": 2.02, "Ti93": 2.04, "Ti94": 2.03, "Ti84": 2.0}, "their_changes_from_the_clean_stack": {"Ti72": 0.07, "Ti96": 0.02, "Ti93": 0.02, "Ti94": 0.01, "Ti84": -0.02}, "spin_on_the_near_atoms_muB": 0.0, "shift_of_the_oxide's_bands_eV_by_distance_from_that_interface": {"4 Å": 0.01, "8 Å": 0.01, "11 Å": 0.01, "14 Å": 0.01, "17 Å": 0.01}}, "r²SCAN": {"oxide_edges_nearest_the_defect_in_the_clean_stack_eV": {"valence": -2.65, "conduction": 1.93}, "bader_charges": {"O305": -1.41, "Ti72": 1.87, "Ti96": 1.96, "Ti93": 1.98, "Ti94": 1.97, "Ti84": 1.94}, "their_changes_from_the_clean_stack": {"Ti72": 0.07, "Ti96": 0.03, "Ti93": 0.03, "Ti94": 0.02, "Ti84": -0.02}, "spin_on_the_near_atoms_muB": 0.0, "shift_of_the_oxide's_bands_eV_by_distance_from_that_interface": {"4 Å": 0.01, "8 Å": 0.01, "11 Å": 0.01, "14 Å": 0.01, "17 Å": 0.01}}, "PBEsol": {"oxide_edges_nearest_the_defect_in_the_clean_stack_eV": {"valence": -2.3, "conduction": 1.67}, "bader_charges": {"O305": -1.35, "Ti72": 1.77, "Ti96": 1.85, "Ti93": 1.87, "Ti94": 1.87, "Ti84": 1.83}, "their_changes_from_the_clean_stack": {"Ti72": 0.07, "Ti96": 0.03, "Ti93": 0.03, "Ti94": 0.02, "Ti84": -0.01}, "spin_on_the_near_atoms_muB": 0.0, "shift_of_the_oxide's_bands_eV_by_distance_from_that_interface": {"4 Å": 0.01, "8 Å": 0.01, "11 Å": 0.01, "14 Å": 0.01, "17 Å": 0.01}}}, "run_times": ["survey of an interstitial's places with the learned potential PET-MAD (305 atoms): 151 s on 16 vCPUs (Intel Xeon).", "search of the defect's forms with the learned potential PET-MAD (305 atoms): 562 s on 16 vCPUs (AMD EPYC).", "relaxation with r²SCAN, 10 runs (304 to 305 atoms): 142 to 1,167 s each on 16 vCPUs (AMD EPYC, Intel Xeon).", "single point with r²SCAN, 4 runs (304 to 305 atoms): 328 to 1,407 s each on 32 vCPUs (AMD EPYC).", "relaxations with a learned potential, and not DFT (305 atoms): 12 s on one shared H100.", "single point with HSE06, 2 runs (304 to 305 atoms): 545 to 1,421 s each on one H200.", "single point with LAK, 2 runs (304 to 305 atoms): 719 to 1,448 s each on 32 vCPUs (AMD EPYC).", "single point with PBEsol, 2 runs (304 to 305 atoms): 434 to 778 s each on 32 vCPUs (AMD EPYC)."]}